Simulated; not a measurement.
{"formula": "La4P3S", "space_group": "Cmmm", "property": "electric field gradients and quadrupole couplings", "method": {"name": "r²SCAN+rVV10", "program": "dft", "known_error": "In our tests on 74 crystals, 83 quadrupole couplings of various elements lay typically 10% from the measured ones, and within 25% four times in five, though small ones can be far off."}, "notes": ["The gradients are for atoms at rest. Vzz is the tensor's principal value of largest size. A coupling is the size of eQVzz/h, for the isotope's tabulated quadrupole moment Q (Stone, IAEA, INDC(NDS)-0833, 2021). A site's number counts its element's sites in the structure's order."], "caution": "Some of these results are doubtful; see the notes after them.", "values": {"sites": {"La1": {"Vzz_1e21_V_per_m2": -4.88, "asymmetry": 0.12, "Vzz_axis": "along b (towards a neighbouring P)", "isotope": "139La", "quadrupole_coupling_size_MHz": 24.3, "highest_NQR_line_MHz": 5.2}, "La2": {"Vzz_1e21_V_per_m2": 4.64, "asymmetry": 0.01, "Vzz_axis": "along b (along its bonds to P and S)", "isotope": "139La", "quadrupole_coupling_size_MHz": 23.1, "highest_NQR_line_MHz": 4.95}, "P1": {"Vzz_1e21_V_per_m2": 0.33, "asymmetry": 0.3}, "P2": {"Vzz_1e21_V_per_m2": 0.44, "asymmetry": 0.5}, "S": {"Vzz_1e21_V_per_m2": 0.54, "asymmetry": 0.66, "isotope": "33S", "quadrupole_coupling_size_MHz": 0.909, "highest_NQR_line_MHz": 0.487}}}, "structure": {"cell": {"a": 8.485, "b": 12.002, "c": 4.249}, "sites": [["La", "4g", 0.2539, 0, 0], ["La", "4j", 0, 0.2514, 0.5], ["P", "2c", 0.5, 0, 0.5], ["P", "4e", 0.25, 0.25, 0], ["S", "2d", 0, 0, 0.5]], "relaxed_in": "r²SCAN+rVV10", "starting_structure": "a calculated one from the Alexandria database"}, "ground_state": {"method": "r²SCAN+rVV10", "program": "dft", "energy_above_hull_meV_per_atom": 2, "magnetic_order": "none"}, "notes_on_the_results": {"notes": ["At P1, P2 and S, a coarser mesh of k-points may change the gradient by up to a quarter, or by 0.04 × 10²¹ V/m² where it is small."]}, "run_times": {"this_property": ["r²SCAN+rVV10 single point with electric field gradients, 2 runs (8 atoms): 15 s (1,920 k-points) and 15 s (864 k-points) on 16 vCPUs (AMD EPYC)."]}}